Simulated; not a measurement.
{"formula": "C12H13F3N2O5", "space_group": "P1", "property": "orbital make-up of the electronic states", "method": {"name": "r²SCAN+rVV10, with Löwdin's projections of the states", "program": "our DFT code", "known_error": "In our tests on 61 crystals, our DFT code and VASP agreed within 0.05 eV on a centre and 1 point on a share nine times in ten, but another choice of orbitals often changes a share by 10 to 60% of itself, and typically moves a centre by 0.1 eV, or by 0.3 for an early metal's d and 0.7 for a metal's p."}, "notes": ["Our DFT code projects the states on free atoms' orbitals, made orthogonal by Löwdin's method, and our own script averages over energy, so counts and shares are approximate.", "A shell's centre is the mean energy of the middle 80% of its filled states, over all its element's atoms, and its marks are the means around their 10% and 90% points. Its count includes its share of the bonds, so a formally empty shell has one too.", "Energies are from the valence-band top, and states are counted down to −12 eV. A shell may have gaps between its marks, so its centre is a mean and needn't be a level. Weight in a distant band can pull a mark far out, and the centre too.", "The shares of the highest filled and the lowest empty state are means over any states that are degenerate with them. Those within 0.3 eV can differ, since a flatter band nearby can outweigh that state.", "The rest of the states lies in shells that aren't named, such as most elements' outer s, or in no orbital, as between the atoms.", "The remaining notes are on the crystal's structure and ground state.", "In a crystal of molecules, the gap in r²SCAN+rVV10 was typically 35 to 45% narrower than by G₀W₀ in our tests."], "caution": "Some of these results are doubtful; see the notes after them.", "structure": {"cell": {"a": 4.838, "b": 6.191, "c": 11.239, "alpha": 76.39, "beta": 81.12, "gamma": 75.93}, "sites": [["C", "1a", 0, 0, 0], ["C", "1a", 0.0069, 0.0767, 0.8733], ["C", "1a", 0.0269, 0.9872, 0.581], ["C", "1a", 0.1116, 0.0725, 0.0862], ["C", "1a", 0.1254, 0.2503, 0.7955], ["C", "1a", 0.2642, 0.2442, 0.0632], ["C", "1a", 0.2846, 0.3955, 0.8313], ["C", "1a", 0.3361, 0.3842, 0.9531], ["C", "1a", 0.4973, 0.4603, 0.3674], ["C", "1a", 0.6567, 0.6075, 0.2604], ["C", "1a", 0.8017, 0.8436, 0.607], ["C", "1a", 0.9087, 0.221, 0.6162], ["H", "1a", -0.0316, 0.0925, 0.3974], ["H", "1a", 0.0782, -0.0154, 0.181], ["H", "1a", 0.2031, 0.8906, 0.6345], ["H", "1a", 0.2166, 0.8471, 0.4306], ["H", "1a", 0.2016, 0.4209, 0.6213], ["H", "1a", 0.302, 0.0989, 0.427], ["H", "1a", 0.3402, 0.2732, 0.1429], ["H", "1a", 0.4561, 0.5081, 0.9588], ["H", "1a", 0.572, 0.6877, 0.7399], ["H", "1a", 0.7103, 0.2165, 0.6765], ["H", "1a", 0.8555, 0.3506, 0.534], ["H", "1a", 0.89, 0.8612, 0.0356], ["H", "1a", 0.9037, 0.9852, 0.8284], ["O", "1a", 0.3063, 0.5608, 0.4344], ["O", "1a", 0.3776, 0.5379, 0.7424], ["O", "1a", 0.5797, 0.2506, 0.3717], ["O", "1a", 0.7113, 0.7978, 0.725], ["O", "1a", 0.72, 0.7806, 0.5267], ["N", "1a", 0.1017, 0.2987, 0.6739], ["N", "1a", 0.1369, 1.0101, 0.4491], ["F", "1a", 0.5847, 0.594, 0.1512], ["F", "1a", 0.5964, 0.8282, 0.2655], ["F", "1a", 0.9426, 0.5337, 0.2582]], "relaxed_in": "r²SCAN+rVV10", "starting_structure": "a measured one from the Crystallography Open Database"}, "values": {"filled_shells": {"C 2p": {"electrons_per_atom": 2.5, "centre_eV": -5.77, "lower_mark_eV": -10.1, "upper_mark_eV": -2.0}, "H 1s": {"electrons_per_atom": 0.6, "centre_eV": -6.42, "lower_mark_eV": -10.2, "upper_mark_eV": -3.5}, "O 2p": {"electrons_per_atom": 4.7, "centre_eV": -3.85, "lower_mark_eV": -7.9, "upper_mark_eV": -1.4}, "N 2p": {"electrons_per_atom": 3.7, "centre_eV": -6.84, "lower_mark_eV": -9.7, "upper_mark_eV": -1.7}, "F 2p": {"electrons_per_atom": 5.1, "centre_eV": -6.53, "lower_mark_eV": -10.0, "upper_mark_eV": -4.8}}, "shares_within_0.3_eV_of_the_valence_band_top_percent": {"C 2p": 58, "N 2p": 23, "O 2p": 16, "H 1s": 1, "the rest": 2}, "shares_within_0.3_eV_of_the_conduction_band_bottom_percent": {"C 2p": 83, "N 2p": 7, "O 2p": 6, "H 1s": 1, "the rest": 4}, "shares_of_the_highest_filled_state_percent": {"C 2p": 58, "N 2p": 26, "O 2p": 12, "H 1s": 2, "the rest": 2}, "shares_of_the_lowest_empty_state_percent": {"C 2p": 84, "O 2p": 8, "N 2p": 4, "H 1s": 1, "the rest": 3}}, "ground_state": {"method": "r²SCAN+rVV10", "program": "our DFT code", "energy_above_hull_meV_per_atom": 242, "magnetic_order": "none"}, "notes_on_the_results": {"notes": ["What a shell has below the lowest energy that is counted, as in the 2s bands of N, O and F, is left out, so its count can be short. That limit may run through a band here, so the marks and centres of C 2p, H 1s and F 2p may depend on it.", "The remaining notes are on the crystal's structure and ground state.", "Its volume ends 8% smaller than in the measured structure from which it began. The calculation leaves out thermal and zero-point expansion."]}, "run_times": {"this_property": ["Our DFT code, r²SCAN+rVV10 single point with density of states (35 atoms, 90 k-points, 600-point k-mesh for the density of states): 74 s on 16 vCPUs (AMD EPYC)."]}}